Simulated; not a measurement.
{"formula": "MgTi2FeIr2Al2", "space_group": "P-4m2", "property": "Mössbauer parameters", "of": {"nucleus": "193Ir"}, "method": {"name": "r²SCAN", "program": "dft", "known_error": "These runs use the DFT code's usual PAW data, as the ground state did."}, "notes": ["The hyperfine field rests on the calculated magnetic order, leaves out its orbital and dipolar parts, which can be as large, and isn't given as a value. It has hardly been tested at this nucleus, and may be several times off.", "Spin–orbit coupling is left out, which can move the gradients at and beside Ir. In our tests it moved some heavy elements' by next to nothing, and Bi's in Bi₂Se₃ by over half.", "The gradients are those of the magnetic state, whose order, uneven filling of the orbitals or slight distortion can give a site a gradient or an asymmetry that the structure's symmetry forbids.", "The remaining notes are on the crystal's structure and ground state.", "r²SCAN puts the magnetic metals Cr, Fe and Co too low in energy beside many of their compounds, so one that has been made can seem unstable, most of all where that element is among its competing phases.", "r²SCAN can give a metal moments that are too large, or that the real one lacks, and can choose the wrong order."], "values": {"sites": {"Ir1": {"isomer_shift_mm_per_s": 0.91, "quadrupole_splitting_mm_per_s": 0.91, "Vzz_1e21_V_per_m2": 5.9, "asymmetry": 0, "Vzz_axis": "along c", "contact_hyperfine_field_T": null}, "Ir2": {"isomer_shift_mm_per_s": 1.37, "quadrupole_splitting_mm_per_s": -1.39, "Vzz_1e21_V_per_m2": -9.01, "asymmetry": 0, "Vzz_axis": "along c", "contact_hyperfine_field_T": null}}, "mean_isomer_shift_mm_per_s": 1.14}, "structure": {"cell": {"a": 4.316, "c": 6.178}, "sites": [["Mg", "1a", 0, 0, 0], ["Ti", "2g", 0, 0.5, 0.2642], ["Fe", "1c", 0.5, 0.5, 0.5], ["Ir", "1b", 0.5, 0.5, 0], ["Ir", "1d", 0, 0, 0.5], ["Al", "2g", 0, 0.5, 0.7382]], "relaxed_in": "r²SCAN", "starting_structure": "a calculated one from the Open Quantum Materials Database"}, "ground_state": {"method": "r²SCAN", "program": "dft", "energy_above_hull_meV_per_atom": 51, "magnetic_order": "antiferromagnetic"}, "notes_on_the_results": {"notes": ["The parameters are for atoms at rest. Velocities are for the γ ray of 73 keV. The splitting has the sign of eQVzz, for the ground level's tabulated quadrupole moment Q of +751 mb (Stone, IAEA, INDC(NDS)-0833, 2021). A site's number counts its element's sites in the structure's order.", "At Ir1 the calculation gives a contact hyperfine field of size 2.0 T.", "At Ir2 the calculation gives a contact hyperfine field of zero.", "By Löwdin's projections in the DFT code, Ir1's d orbitals hold 8.15 electrons, and dxy + dx²−y² − (dxz + dyz)/2 − dz² is +0.06, with z along the axis of Vzz; Ir2's d orbitals hold 8.07 electrons, and dxy + dx²−y² − (dxz + dyz)/2 − dz² is −0.05, with z along the axis of Vzz. These counts move charge from anions to cations, so they compare only between sites with like neighbours, and to about 0.03 electron. A positive imbalance makes Vzz more positive, but uneven p orbitals, which aren't counted, often outweigh it.", "The isomer shift is against Ir metal, from the density at the nucleus by a straight line that is fitted to the measured shifts of 7 sites. So few sites make the known error itself unsure, and five of them are complex ions, which we calculated in salts of our own choice."]}, "run_times": {"this_property": ["r²SCAN single point with electric field gradients (16 atoms, 864 k-points, spin-polarised): 2.4 min on 16 vCPUs (Intel Xeon).", "r²SCAN single point with electric field gradients on a coarser k-mesh as a check (16 atoms, 392 k-points, spin-polarised): 6.7 min on 4 vCPUs (Intel Xeon).", "r²SCAN single point (16 atoms, 392 k-points, spin-polarised): 1.8 min on 16 vCPUs (Intel Xeon).", "Together these used 94 vCPU-minutes."]}}